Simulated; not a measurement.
{"series": "on amorphous SiO₂ with 4.1 OH per nm²: first FeL₂ binds at O–H and loses L as HL; and in this step the grafted group loses L as HL to another O–H", "what_changes": "the ligand L", "about": "These values are gathered from the members' own records, and the series may have further members that aren't given here. A pair of members is compared in the methods that have both. The methods disagree on it if two put it in opposite orders, each by more than any stated margin, and it's otherwise too close to tell if one is within that margin. Signs are counted likewise. A percentage is null where the mean size is within the margin. Agreement between methods doesn't show that they're right.", "quantities": [{"quantity": "the barrier from the lowest earlier minimum on the surface to the saddle, in eV", "methods_and_checks": ["Plane-wave PAW DFT on slabs in the DFT code, with no zero-point terms. A learned potential proposed the structures, r²SCAN+rVV10 converged them, and any other method is a single point on those. This sort of step missed our check against measurements. Against 4 measured apparent activation energies, of silanes with silica's OH and of water with Al–CH₃, with zero-point terms added, r²SCAN+rVV10 was off by 0.27 eV on average (31% of their mean size), and too low in 2. On the same structures the error was 0.26 eV (30%) in HSE06-D3(BJ), 0.28 eV (33%) in rev-vdW-DF2, 0.48 eV (56%) in RPBE. Of 5 differences over 0.3 eV between those cases, r²SCAN+rVV10 had the right sign in 3, and was off by 0.45 eV (55%) on average. One reference was measured in supercritical CO₂, and one is our slope through two measured rates. No barrier of a metal precursor, or on a nitride, was checked. As a rough test of energies, one molecule's ligand exchanges in r²SCAN+rVV10 released this share of a whole cycle's measured heat, which includes the film's condensation: 72% for Al₂O₃. RPBE has no dispersion term, so can put a state that dispersion binds, as it does a large adsorbed molecule, far too high. The methods' agreement is therefore also counted without it."], "members": [{"member": "Cp", "note": "Its own record lists a doubt. Its step draws two distant sites together, and its energies may be far lower at a closer pair. Its first exchange was kept to paired silanols, and so may be at another site than that exchange's own record has. It lies at whichever site of one amorphous patch its own search chose, so a difference from another member can be that of their sites.", "r²SCAN+rVV10": 1.56, "HSE06-D3(BJ)": 2.13, "rev-vdW-DF2": 1.15, "RPBE": 1.56, "ωB97M-V": 1.99}, {"member": "iPr-amd", "note": "Its own record lists a doubt. Its step draws two distant sites together, and its energies may be far lower at a closer pair. Its first exchange was kept to paired silanols, and so may be at another site than that exchange's own record has. It lies at whichever site of one amorphous patch its own search chose, so a difference from another member can be that of their sites.", "r²SCAN+rVV10": 0.25, "HSE06-D3(BJ)": 0.15, "rev-vdW-DF2": 0.28, "RPBE": 0.27, "ωB97M-V": 0.19}], "agreement": {"margin": 0.03, "all methods but RPBE": {"on_each_member's_sign": {"agree": 2, "disagree": 0}, "on_each_pair's_order": {"agree": 1, "disagree": 0}}, "all methods": {"on_each_member's_sign": {"agree": 2, "disagree": 0}, "on_each_pair's_order": {"agree": 1, "disagree": 0}}, "HSE06-D3(BJ) against r²SCAN+rVV10": {"on_each_member's_sign": {"agree": 2, "disagree": 0}, "on_each_pair's_order": {"agree": 1, "disagree": 0}, "mean_difference": 0.235, "mean_absolute_difference_as_percent_of_the_mean_size": 37.0, "mean_absolute_difference_in_changes_between_members_as_percent_of_their_mean_size": 51.1}, "rev-vdW-DF2 against r²SCAN+rVV10": {"on_each_member's_sign": {"agree": 2, "disagree": 0}, "on_each_pair's_order": {"agree": 1, "disagree": 0}, "mean_difference": -0.19, "mean_absolute_difference_as_percent_of_the_mean_size": 24.3, "mean_absolute_difference_in_changes_between_members_as_percent_of_their_mean_size": 33.6}, "ωB97M-V against r²SCAN+rVV10": {"on_each_member's_sign": {"agree": 2, "disagree": 0}, "on_each_pair's_order": {"agree": 1, "disagree": 0}, "mean_difference": 0.185, "mean_absolute_difference_as_percent_of_the_mean_size": 27.1, "mean_absolute_difference_in_changes_between_members_as_percent_of_their_mean_size": 37.4}, "RPBE against r²SCAN+rVV10": {"on_each_member's_sign": {"agree": 2, "disagree": 0}, "on_each_pair's_order": {"agree": 1, "disagree": 0}, "mean_difference": 0.01, "mean_absolute_difference_as_percent_of_the_mean_size": 1.1, "mean_absolute_difference_in_changes_between_members_as_percent_of_their_mean_size": 1.5}}}, {"quantity": "the largest rise on the whole way from the reactants to the products, any desorption included, in eV", "methods_and_checks": ["Plane-wave PAW DFT on slabs in the DFT code, with no zero-point terms. A learned potential proposed the structures, r²SCAN+rVV10 converged them, and any other method is a single point on those. This sort of step missed our check against measurements. Against 4 measured apparent activation energies, of silanes with silica's OH and of water with Al–CH₃, with zero-point terms added, r²SCAN+rVV10 was off by 0.27 eV on average (31% of their mean size), and too low in 2. On the same structures the error was 0.26 eV (30%) in HSE06-D3(BJ), 0.28 eV (33%) in rev-vdW-DF2, 0.48 eV (56%) in RPBE. Of 5 differences over 0.3 eV between those cases, r²SCAN+rVV10 had the right sign in 3, and was off by 0.45 eV (55%) on average. One reference was measured in supercritical CO₂, and one is our slope through two measured rates. No barrier of a metal precursor, or on a nitride, was checked. As a rough test of energies, one molecule's ligand exchanges in r²SCAN+rVV10 released this share of a whole cycle's measured heat, which includes the film's condensation: 72% for Al₂O₃. RPBE has no dispersion term, so can put a state that dispersion binds, as it does a large adsorbed molecule, far too high. The methods' agreement is therefore also counted without it."], "members": [{"member": "Cp", "note": "Its own record lists a doubt. Its step draws two distant sites together, and its energies may be far lower at a closer pair. Its first exchange was kept to paired silanols, and so may be at another site than that exchange's own record has. It lies at whichever site of one amorphous patch its own search chose, so a difference from another member can be that of their sites.", "r²SCAN+rVV10": 1.56, "HSE06-D3(BJ)": 2.13, "rev-vdW-DF2": 1.63, "RPBE": 1.56, "ωB97M-V": 1.99}, {"member": "iPr-amd", "note": "Its own record lists a doubt. Its step draws two distant sites together, and its energies may be far lower at a closer pair. Its first exchange was kept to paired silanols, and so may be at another site than that exchange's own record has. It lies at whichever site of one amorphous patch its own search chose, so a difference from another member can be that of their sites.", "r²SCAN+rVV10": 2.35, "HSE06-D3(BJ)": 2.33, "rev-vdW-DF2": 2.12, "RPBE": 0.65, "ωB97M-V": 2.4}], "agreement": {"margin": 0.03, "all methods but RPBE": {"on_each_member's_sign": {"agree": 2, "disagree": 0}, "on_each_pair's_order": {"agree": 1, "disagree": 0}}, "all methods": {"on_each_member's_sign": {"agree": 2, "disagree": 0}, "on_each_pair's_order": {"agree": 0, "disagree": 1}}, "HSE06-D3(BJ) against r²SCAN+rVV10": {"on_each_member's_sign": {"agree": 2, "disagree": 0}, "on_each_pair's_order": {"agree": 1, "disagree": 0}, "mean_difference": 0.275, "mean_absolute_difference_as_percent_of_the_mean_size": 15.1, "mean_absolute_difference_in_changes_between_members_as_percent_of_their_mean_size": 74.7}, "rev-vdW-DF2 against r²SCAN+rVV10": {"on_each_member's_sign": {"agree": 2, "disagree": 0}, "on_each_pair's_order": {"agree": 1, "disagree": 0}, "mean_difference": -0.08, "mean_absolute_difference_as_percent_of_the_mean_size": 7.7, "mean_absolute_difference_in_changes_between_members_as_percent_of_their_mean_size": 38.0}, "ωB97M-V against r²SCAN+rVV10": {"on_each_member's_sign": {"agree": 2, "disagree": 0}, "on_each_pair's_order": {"agree": 1, "disagree": 0}, "mean_difference": 0.24, "mean_absolute_difference_as_percent_of_the_mean_size": 12.3, "mean_absolute_difference_in_changes_between_members_as_percent_of_their_mean_size": 48.1}, "RPBE against r²SCAN+rVV10": {"on_each_member's_sign": {"agree": 2, "disagree": 0}, "on_each_pair's_order": {"agree": 0, "disagree": 1}, "mean_difference": -0.85, "mean_absolute_difference_as_percent_of_the_mean_size": 43.5, "mean_absolute_difference_in_changes_between_members_as_percent_of_their_mean_size": 215.2}}}, {"quantity": "the reaction energy, in eV", "methods_and_checks": ["Plane-wave PAW DFT on slabs in the DFT code, with no zero-point terms. A learned potential proposed the structures, r²SCAN+rVV10 converged them, and any other method is a single point on those. This sort of step missed our check against measurements. Against 4 measured apparent activation energies, of silanes with silica's OH and of water with Al–CH₃, with zero-point terms added, r²SCAN+rVV10 was off by 0.27 eV on average (31% of their mean size), and too low in 2. On the same structures the error was 0.26 eV (30%) in HSE06-D3(BJ), 0.28 eV (33%) in rev-vdW-DF2, 0.48 eV (56%) in RPBE. Of 5 differences over 0.3 eV between those cases, r²SCAN+rVV10 had the right sign in 3, and was off by 0.45 eV (55%) on average. One reference was measured in supercritical CO₂, and one is our slope through two measured rates. No barrier of a metal precursor, or on a nitride, was checked. As a rough test of energies, one molecule's ligand exchanges in r²SCAN+rVV10 released this share of a whole cycle's measured heat, which includes the film's condensation: 72% for Al₂O₃. RPBE has no dispersion term, so can put a state that dispersion binds, as it does a large adsorbed molecule, far too high. The methods' agreement is therefore also counted without it."], "members": [{"member": "Cp", "note": "Its own record lists a doubt. Its step draws two distant sites together, and its energies may be far lower at a closer pair. Its first exchange was kept to paired silanols, and so may be at another site than that exchange's own record has. It lies at whichever site of one amorphous patch its own search chose, so a difference from another member can be that of their sites.", "r²SCAN+rVV10": 0.75, "HSE06-D3(BJ)": 0.37, "rev-vdW-DF2": 1.1, "RPBE": 0.31, "ωB97M-V": 0.32}, {"member": "iPr-amd", "note": "Its own record lists a doubt. Its step draws two distant sites together, and its energies may be far lower at a closer pair. In RPBE another of its products lies lower. Its first exchange was kept to paired silanols, and so may be at another site than that exchange's own record has. It lies at whichever site of one amorphous patch its own search chose, so a difference from another member can be that of their sites.", "r²SCAN+rVV10": 1.22, "HSE06-D3(BJ)": 1.32, "rev-vdW-DF2": 1.24, "RPBE": 0.36, "ωB97M-V": 1.16}], "agreement": {"margin": 0.03, "all methods but RPBE": {"on_each_member's_sign": {"agree": 2, "disagree": 0}, "on_each_pair's_order": {"agree": 1, "disagree": 0}}, "all methods": {"on_each_member's_sign": {"agree": 2, "disagree": 0}, "on_each_pair's_order": {"agree": 1, "disagree": 0}}, "HSE06-D3(BJ) against r²SCAN+rVV10": {"on_each_member's_sign": {"agree": 2, "disagree": 0}, "on_each_pair's_order": {"agree": 1, "disagree": 0}, "mean_difference": -0.14, "mean_absolute_difference_as_percent_of_the_mean_size": 24.4, "mean_absolute_difference_in_changes_between_members_as_percent_of_their_mean_size": 102.1}, "rev-vdW-DF2 against r²SCAN+rVV10": {"on_each_member's_sign": {"agree": 2, "disagree": 0}, "on_each_pair's_order": {"agree": 1, "disagree": 0}, "mean_difference": 0.185, "mean_absolute_difference_as_percent_of_the_mean_size": 18.8, "mean_absolute_difference_in_changes_between_members_as_percent_of_their_mean_size": 70.2}, "ωB97M-V against r²SCAN+rVV10": {"on_each_member's_sign": {"agree": 2, "disagree": 0}, "on_each_pair's_order": {"agree": 1, "disagree": 0}, "mean_difference": -0.245, "mean_absolute_difference_as_percent_of_the_mean_size": 24.9, "mean_absolute_difference_in_changes_between_members_as_percent_of_their_mean_size": 78.7}, "RPBE against r²SCAN+rVV10": {"on_each_member's_sign": {"agree": 2, "disagree": 0}, "on_each_pair's_order": {"agree": 1, "disagree": 0}, "mean_difference": -0.65, "mean_absolute_difference_as_percent_of_the_mean_size": 66.0, "mean_absolute_difference_in_changes_between_members_as_percent_of_their_mean_size": 89.4}}}]}